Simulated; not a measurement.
{"formula": "CsCuNiF5", "space_group": "Imma", "property": "relaxed structure and formation energy", "method": {"name": "r²SCAN+U (U = 3 eV on Cu and 2.4 eV on Ni)", "program": "dft", "known_error": "On oxides, oxysalts and halides of mono- and divalent Cu in our tests, each left out of the fit of its elements' energies, it missed measured formation enthalpies by 0.02 eV per atom on average. Its competing phases and elements may have used any of our builds. Put on one zero, their energies agreed within 0.13 meV per atom in nine of ten, but about one magnetic run in fifty ended in another state."}, "notes": ["A learned potential took the relaxation's first steps, and DFT finished it. No distortion of lower symmetry was looked for, except any that an order of spins or orbitals brings, so the crystal may be unstable against one.", "The hull is built from a list of measured and predicted phases of these elements, in the same method. Most of those were relaxed by a learned potential and then loosely by DFT, which in a few left the potential's cell as it was.", "The energies of the metals with a U, and of O₂, F₂ and Cl₂, each have a shift that is fitted to measured formation enthalpies.", "In our tests on fluorides of Cr and Co, the method favoured the metal's higher valence by about 0.2 eV per metal atom, which bears on the energy above the hull.", "A label such as F1 counts that element's sites, in the structure's order.", "The formation energy is relative to bcc Cs, Cu's fitted energy, Ni's fitted energy and F₂'s fitted energy.", "Our list of phases has no other structure of this formula, so none was compared.", "In our tests on five chlorides and bromides, the gap in r²SCAN with a U was up to 1.5 eV too narrow. We have tested no fluoride, whose gap may be several eV too narrow.", "r²SCAN+U can choose the wrong magnetic order, or give one to a crystal that really has none.", "Where Cu is beyond divalent, the gap and the moments can be false: r²SCAN with a U gave both to LaCuO₃, whose films are paramagnetic metals (Wang et al., arXiv:2504.07369, 2025)."], "caution": "Some of these results are doubtful; see the notes after them.", "structure": {"cell": {"a": 6.423, "b": 7.444, "c": 10.361}, "sites": [["Cs", "4e", 0, 0.25, 0.6204], ["Cu", "4c", 0.25, 0.25, 0.25], ["Ni", "4a", 0, 0, 0], ["F", "4e", 0, 0.25, 0.9249], ["F", "16j", 0.2256, 0.0721, 0.1238]], "relaxed_in": "r²SCAN+U (U = 3 eV on Cu and 2.4 eV on Ni)", "before_relaxation": {"source": "a guess, made by putting other elements into another crystal's structure, and relaxing or resizing it with learned potentials", "space_group": "Imma", "cell": {"a": 6.468, "b": 7.376, "c": 10.319}, "sites": [["Cs", "4e", 0, 0.25, 0.6217], ["Cu", "4c", 0.25, 0.25, 0.25], ["Ni", "4a", 0, 0, 0], ["F", "4e", 0, 0.25, 0.9251], ["F", "16j", 0.2236, 0.0704, 0.1233]]}}, "values": {"formation_energy_eV_per_atom": -2.348, "energy_above_hull_meV_per_atom": 6, "band_gap_eV": 2.52, "gap_is_direct": true, "least_direct_gap_eV": 2.52, "density_g_per_cm3": 4.69, "volume_Å3_per_atom": 15.48, "magnetic_order": "ferrimagnetic", "kind_of_order_is_decided_in_this_method": true, "net_moment_μB_per_formula_unit": 1.0, "dimensions_of_bonding": 3, "is_polar": false, "nearest_neighbours_Å": {"Cu–F": 1.87, "Ni–F": 2.01, "Cs–F": 2.98}, "neighbours": {"Cs": "11 F at 2.98 to 3.36 Å [4 more F at 3.86 Å]", "Cu": "4 F at 1.87 Å [CuF₄ square]", "Ni": "6 F (4 at 2.01 and 2 at 2.02 Å) [NiF₆ octahedron]", "F1": "2 Ni at 2.02 Å (135° apart) and 3 Cs (1 at 3.16 and 2 at 3.25 Å)", "F2": "1 Cu at 1.87 Å, 1 Ni at 2.01 Å (Cu–F–Ni 134°) and 2 Cs at 2.98 and 3.36 Å"}, "shortest_distances_of_other_pairs_Å": {"Cu–Cu": 3.21, "Cu–Ni": 3.57, "Ni–Ni": 3.72, "Cs–Ni": 3.92}, "lowest_mixture_of_other_formulas": [{"formula": "Cs2Cu3NiF10", "space_group": "P-1", "share_of_atoms": 0.667, "formation_energy_eV_per_atom": -2.277, "structure_is_from": "the Materials Project"}, {"formula": "CsNiF3", "space_group": "R-3m", "share_of_atoms": 0.208, "formation_energy_eV_per_atom": -2.626, "structure_is_from": "the Materials Project"}, {"formula": "NiF2", "space_group": "P4_2/mnm", "share_of_atoms": 0.125, "formation_energy_eV_per_atom": -2.309, "structure_is_from": "the Materials Project"}], "energy_above_that_mixture_meV_per_atom": 6}, "notes_on_the_results": {"notes": ["Through its 4 F, Cu shares corners with 4 Ni. Through its 6 F, Ni shares corners with 4 Cu and 2 Ni (Ni–F–Ni 135°). That count leaves out Cs.", "The relaxed crystal is itself among the listed phases, one built by analogy with a form of CsNiPdF₅.", "Occupations of the d shells' natural orbitals, out of 1 for each spin, with U = 3 eV on Cu and 2.4 eV on Ni: Cu, majority 1.00 × 2, 0.99 × 2, 0.98 and minority 1.00 × 2, 0.99, 0.97, 0.28; Ni, majority 1.00 × 3, 0.99 × 2 and minority 1.00 × 3, 0.10 × 2.", "The electrons with a U may settle in several states, and this is the lowest that a search found in this cell.", "The band gap is direct, at the zone-boundary point k = (0, 0, 1). Both edges of the gap belong to the majority spin. Here k is in the reciprocal axes of the conventional cell."]}, "run_times": {"relaxation_and_ground_state": ["The learned potential PET-OMat, first guess at the structure, which DFT may not use (16 atoms): 8 s on 4 vCPUs (Intel Xeon).", "r²SCAN+U single point, 15 runs: from 10 s (16 atoms, 45 k-points, spin-polarised, light settings) to 61 s (32 atoms, 24 k-points, spin-polarised, light settings) on 4 vCPUs, summing to 6.6 min.", "r²SCAN+U single point, 6 runs (spin-polarised): from 5 s (16 atoms, 45 k-points, light settings) to 33 s (16 atoms, 144 k-points) on 16 vCPUs, summing to 2.0 min.", "r²SCAN+U search for the lowest filling of the orbitals, 2 runs (16 atoms, 16 k-points, spin-polarised, light settings): 22 to 26 s each on 4 vCPUs.", "r²SCAN+U relaxation, 2 runs (16 atoms, 45 k-points, spin-polarised): 18 s (5 steps) and 20 s (6 steps) on 16 vCPUs (Intel Xeon).", "r²SCAN+U single point with band energies, 2 runs (16 atoms, 144 k-points, spin-polarised): 7 s (bands at 14 k-points) and 20 s (bands at 65 k-points) on 16 vCPUs.", "Together these used 79 vCPU-minutes."]}}